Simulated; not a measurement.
{"formula": "RhPt6Cu", "space_group": "P4/mmm", "property": "magnetic moments under pressure", "method": {"name": "r²SCAN, from cells of slightly less and more volume with the shape and atoms relaxed, at 0 K", "program": "dft", "known_error": "In our tests of r²SCAN on three strongly magnetic metals, the net moment's fall with pressure was within 12% of the measured one in two of them, but three times too small in YFe₂, and in 29 crystals whose d ln m/d ln V was 1 or more, another meta-GGA found no magnetic order in half, and typically differed by a factor of two in the rest."}, "notes": ["The values leave out spin–orbit coupling.", "The remaining notes are on the crystal's structure and ground state.", "The magnetic orders were compared without spin–orbit coupling, which is strong on Rh, and can change which is lowest.", "r²SCAN can give a metal moments that are too large, or that the real one lacks, and can choose the wrong order."], "structure": {"cell": {"a": 3.895, "c": 7.756}, "sites": [["Rh", "1a", 0, 0, 0], ["Pt", "1c", 0.5, 0.5, 0], ["Pt", "1d", 0.5, 0.5, 0.5], ["Pt", "4i", 0, 0.5, 0.2537], ["Cu", "1b", 0, 0, 0.5]], "relaxed_in": "r²SCAN", "starting_structure": "a calculated one from the Alexandria database"}, "values": {"log_moment_slope_with_log_volume": 2.72, "hydrostatic_bulk_modulus_GPa": 253}, "ground_state": {"method": "r²SCAN", "program": "dft", "energy_above_hull_meV_per_atom": 4, "magnetic_order": "ferromagnetic"}, "notes_on_the_results": {"notes": ["With 2% less and more volume (steps of 0.02 in ln V), and the shape and atoms relaxed, in the same magnetic order, the pressure changes by +5.33 and −4.78 GPa, which is a bulk modulus of 253 GPa. Each 1% of volume changes a by 0.34% and c by 0.32%.", "The integral of the spin density's size, which is 0.37 μB per atom, changes by −5.45% when squeezed and by +5.43% when stretched, so d ln m/d ln V is 2.72. The net moment changes by −0.138 and +0.137 μB per formula unit."]}, "run_times": {"this_property": ["r²SCAN relaxation in a fixed cell, 5 runs (8 atoms, 810 k-points, spin-polarised): from 12 s (1 step) to 21 s (3 steps) on 16 vCPUs (AMD EPYC), summing to 81 s."]}}